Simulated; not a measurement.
{"formula": "Ca2Mn(BO3)2", "space_group": "P-1", "property": "altermagnetism and spin splitting", "method": {"name": "r²SCAN+U (U = 1.7 eV on Mn)", "program": "dft", "known_error": "Its classing of a given order agreed with a second analysis for all 137 antiferromagnets in our tests, so it is as sure as the calculated order and structure."}, "notes": ["The remaining notes are on the crystal's structure and ground state.", "In our tests on oxides of divalent Mn or Ni, the gap in r²SCAN with a U was mostly too narrow, by up to 1.8 eV.", "r²SCAN+U can choose the wrong magnetic order, or give one to a crystal that really has none."], "structure": {"cell": {"a": 5.049, "b": 5.107, "c": 6.015, "alpha": 113.35, "beta": 91.77, "gamma": 119.53}, "sites": [["Ca", "2i", 0.2751, 0.4695, 0.6821], ["Mn", "1a", 0, 0, 0], ["B", "2i", 0.3394, 0.7912, 0.2468], ["O", "2i", 0.1923, 0.5134, 0.2931], ["O", "2i", 0.2209, 0.9966, 0.3086], ["O", "2i", 0.4241, 0.1557, 0.8671]], "relaxed_in": "r²SCAN+U (U = 1.7 eV on Mn)", "starting_structure": "a calculated one from the Alexandria database"}, "values": {"is_altermagnet": false, "largest_spin_moment_within_a_sphere_μB": 4.23}, "ground_state": {"method": "r²SCAN+U", "program": "dft", "energy_above_hull_meV_per_atom": 24, "magnetic_order": "antiferromagnetic"}, "notes_on_the_results": {"notes": ["In the calculated order, spins are opposed in all of the Mn–Mn pairs at 5.05 Å and in half at 5.11 Å. The real crystal's pattern can be another.", "It isn't an altermagnet, since a translation takes one spin's atoms to the other's, which makes the two spins' bands the same at every k-point. None of the orders that were searched is one."]}}